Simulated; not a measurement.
{"formula": "CaCuSb", "space_group": "P6_3/mmc", "property": "point defect", "of": {"defect": "interstitial H"}, "method": {"name": "HSE06 supercell at one k-point, with the atoms held where r²SCAN left them after a search in PBEsol, and corrected for its size", "program": "VASP 6.6.1, with our DFT code for the band gap and the permittivities, and pydefect 0.10.1 for the correction", "known_error": "Hydrogen's levels were 0.09 eV from measured ones on average in eight semiconductors; those tests had no host whose gap r²SCAN closes."}, "notes": ["Charges from +1 to −1 were calculated, in a supercell of 48 atoms whose images lie 11.3 Å apart. There, at one mean-value k-point, away from Γ, VASP relaxed eleven defect structures with PBEsol, and then, with r²SCAN, the best at each charge that the defect held. A relaxation stops, often at its first step in the second functional, once it is predicted to gain under 4 meV more in the first or 8 meV in the second, and that gain is counted. One that runs out of steps may have up to 50 meV left. The size correction (after Kumagai and Oba) uses a static permittivity of 18 to 24 by axis, from our DFT code's perturbation theory with r²SCAN. That functional gives this crystal next to no gap, so the permittivity is a rough one, from a coarse k-mesh that avoids the points of high symmetry, and with the response to a field in HSE06.", "A shallow level's depth isn't the hybrid's own, since the model takes its mass and permittivity from the study in r²SCAN."], "caution": "Some of these results are doubtful; see the notes after them.", "structure": {"cell": {"a": 4.432, "c": 8.241}, "sites": [["Ca", "2a", 0, 0, 0], ["Cu", "2c", "1/3", "2/3", 0.25], ["Sb", "2d", "1/3", "2/3", 0.75]], "relaxed_in": "r²SCAN", "starting_structure": "a measured one from the Crystallography Open Database"}, "values": {"host_band_gap_eV": 0.29, "stable_charges": [0, -1], "transition_levels": [{"charges": "0/-1", "above_valence_band_eV": 0.0, "below_conduction_band_eV": 0.29, "kind": "shallow acceptor"}]}, "ground_state": {"method": "r²SCAN", "program": "our DFT code", "energy_above_hull_meV_per_atom": 0, "magnetic_order": "none"}, "notes_on_the_results": {"notes": ["VASP then ran HSE06 on two of the defect's structures and on the perfect cell, with the atoms held. Those are the states that were stable in r²SCAN or might become so, and the hybrid hasn't tested any other charge. The valence-band top is the perfect cell's highest level, moved by r²SCAN's step from its k-point to the true top, and the gap of 0.3 eV is HSE06's by our DFT code. Spin–orbit coupling is left out, and may narrow that gap by up to a few tenths of an eV.", "As the Fermi level rises through the gap, the defect's charge goes from 0 to −1. (0/−1) is shallow: no deeper state of its hole was found, and a hydrogen-like model with a calculated band mass of 0.17 free-electron masses binds it by under 0.01 eV. No positive state was found to be stable in the gap.", "Counting from the valence-band top, the study from r²SCAN's energies, in the same gap, has (0/−1) shallow, under 0.01 eV from the valence-band top by a hydrogen-like model.", "At a charge of −1, it has 1 Cu at 1.57 Å.", "In HSE06 some of the charge is in a band at a charge of 0, so that state is left out.", "These further numbers aren't settled. A state at a charge of 0 isn't counted, since some of the charge is in a band. If it is counted, then by HSE06's own states, at 0 and −1, (0/−1) lies 0.49 eV inside the valence band. The energy of so spread a hole depends on the cell. At its one k-point, the perfect crystal's highest filled level lies 0.68 eV below the valence-band top, and the hole gains up to 0.12 eV by exchange with itself.", "Only its likeliest places were calculated, so a lower one may have been missed. With so narrow a gap in r²SCAN the bands are far from parabolic, so the band mass is rough, and so is a shallow level's depth. Only the nearest neighbours are listed, so longer bonds may be left out.", "In r²SCAN the crystal's bands meet or nearly do, so its step to the valence-band top is rough.", "The remaining notes are on the crystal's structure and ground state.", "The ground state's bands, in r²SCAN, touch or overlap only slightly, and that functional can close a real gap.", "Spin–orbit coupling takes the ground state's density of states at the Fermi level from 0.02 to 0.06 per eV per atom."]}, "run_times": {"this_property": ["Our DFT code, r²SCAN single point (6 atoms, 75 k-points): 5 s on 4 vCPUs (AMD EPYC).", "Our DFT code, HSE06 single point with band energies (6 atoms, 144 k-points, bands at 1 k-point): 30 s on 16 vCPUs (AMD EPYC).", "Our DFT code, r²SCAN single point with band energies (6 atoms, 196 k-points, bands at 4 k-points): 7 s on 4 vCPUs (AMD EPYC).", "Our DFT code, r²SCAN DFPT permittivity and Born charges with their ground state, stopped by an error (6 atoms, 75 k-points): 64 s on 16 vCPUs (AMD EPYC).", "Our DFT code, HSE06 DFPT permittivity and Born charges with their ground state (6 atoms, 75 k-points): 12 min on 16 vCPUs (AMD EPYC).", "Our DFT code, r²SCAN DFPT Γ-point phonons with their ground state (6 atoms, 75 k-points): 8.6 min on 4 vCPUs (AMD EPYC).", "pydefect, finite-size charge corrections, 12 runs: 2 s each on 4 vCPUs, summing to 24 s.", "Its runs, timed or not, include those on the perfect crystal, and the semilocal search for the defect's structures."]}}